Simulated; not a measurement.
{"formula": "In2Bi", "space_group": "Immm", "property": "relaxed structure and formation energy", "method": {"name": "r²SCAN+rVV10", "program": "dft"}, "notes": ["The values with spin–orbit coupling rest on a further run, with no atom moved. All the others leave it out.", "The hull is built from a list of measured and predicted phases of these elements, in the same method. Most of those were relaxed by a learned potential and then loosely by DFT, which in a few left the potential's cell as it was.", "Without spin–orbit coupling, which lowers free atoms of Tl, Pb, Bi and Po, the cohesive energy is too high.", "The states at the Fermi level are averaged over about 0.1 eV.", "The formation energy is relative to fcc In and rhombohedral Bi."], "values": {"formation_energy_eV_per_atom": 0.018, "energy_above_hull_meV_per_atom": 44, "cohesive_energy_eV_per_atom": 2.6, "band_gap_eV": 0.0, "states_at_fermi_level_per_eV_per_atom": 0.5, "unenhanced_sommerfeld_coefficient_mJ_per_K2_per_mol_of_atoms": 1.19, "density_g_per_cm3": 8.45, "volume_Å3_per_atom": 28.74, "magnetic_order": "none", "formation_energy_with_spin_orbit_eV_per_atom": 0.016, "band_gap_with_spin_orbit_eV": 0.0, "states_at_fermi_level_with_spin_orbit_per_eV_per_atom": 0.52, "dimensions_of_bonding": 3, "is_polar": false, "nearest_neighbours_Å": {"In–Bi": 3.12}, "neighbours": {"In": "2 Bi at 3.12 Å and 6 In (2 at 3.18 and 4 at 3.22 Å)", "Bi": "4 In at 3.12 Å and 2 Bi at 3.18 Å"}, "lowest_mixture_of_other_formulas": [{"formula": "InBi", "space_group": "F-43m", "share_of_atoms": 0.667, "formation_energy_eV_per_atom": -0.04, "structure_is_from": "the Materials Project"}, {"formula": "In", "share_of_atoms": 0.333}], "energy_above_that_mixture_meV_per_atom": 44}, "measured": ["Measured on In2Bi (P63/mmc): Sommerfeld coefficient 3.54 mJ/(K² mol of atoms) (at a low temperature, by relaxation calorimetry, on a polycrystal)."], "structure": {"cell": {"a": 3.18, "b": 4.141, "c": 13.095}, "sites": [["In", "4i", 0, 0, 0.322], ["Bi", "2b", 0, 0.5, 0.5]], "relaxed_in": "r²SCAN+rVV10", "before_relaxation": {"source": "a calculated one from the Alexandria database", "space_group": "P2/c", "cell": {"a": 4.65, "b": 3.419, "c": 11.853, "beta": 110.48}, "sites": [["In", "4g", 0.3371, 0.2383, 0.0816], ["Bi", "2e", 0, 0.6971, 0.25]]}}, "notes_on_the_results": {"notes": ["DFT reaches this structure both by itself and after a learned potential has taken the relaxation's first steps. No distortion of lower symmetry was looked for, except any that an order of spins or orbitals brings, so the crystal may be unstable against one.", "The crystal's relaxation began in space group P2/c with 6 atoms in the primitive cell, and ended within 0.03 Å of the higher symmetry of space group Immm.", "The InBi in the mixture lies 13 meV per atom below a measured form, which is in space group P4/nmm (COD 9008957).", "Another structure of this formula, one from the Materials Project in space group P6_3/mmc, lies 4 meV per atom above the crystal, which counts as a tie, and has nearly the same volume.", "No lower state came from starting with parallel or opposed spins."], "on_the_method": {"known_error": "On compounds with a large volume per atom in our tests, it missed measured formation enthalpies by 0.06 eV per atom and volumes by 1.7% on average. Its competing phases and elements may have used any of our builds. Put on one zero, their energies agreed within 0.13 meV per atom in nine of ten, but about one magnetic run in fifty ended in another state."}}, "run_times": {"relaxation_and_ground_state": ["The learned potential PET-MAD, first guess at the structure, which DFT may not use (6 atoms): 14 s on 4 vCPUs (AMD EPYC).", "r²SCAN+rVV10 single point, 11 runs: from 3 s (3 atoms, 480 k-points, light settings) to 20 s (6 atoms, 60 k-points, spin-polarised) on 4 vCPUs, summing to 2.0 min.", "r²SCAN+rVV10 single point, 10 runs (spin-polarised, light settings): from 4 s to 10 s (both of those: 6 atoms, 240 k-points) on 16 vCPUs, summing to 69 s.", "r²SCAN+rVV10 relaxation, 6 runs: from 5 s (6 atoms, 100 k-points, 2 steps) to 22 s (6 atoms, 224 k-points, 14 steps) on 16 vCPUs (AMD EPYC), summing to 77 s.", "r²SCAN+rVV10 relaxation, 2 runs: 7 s (3 atoms, 405 k-points, 5 steps) and 25 s (6 atoms, 80 k-points, 8 steps) on 4 vCPUs.", "r²SCAN+rVV10 single point with band energies (3 atoms, 480 k-points, bands at 512 k-points): 26 s on 4 vCPUs (Intel Xeon).", "r²SCAN+rVV10 single point with density of states (3 atoms, 1,875 k-points): 10 s on 16 vCPUs (AMD EPYC).", "r²SCAN+rVV10+SOC single point with density of states (3 atoms, 1,875 k-points): 15 s on 16 vCPUs (AMD EPYC).", "Together these used 58 vCPU-minutes."]}}